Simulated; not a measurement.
{"formula": "Co2GaAl", "space_group": "P4/mmm", "property": "magnetic moments under pressure", "method": {"name": "r²SCAN, from cells of slightly less and more volume with the shape and atoms relaxed, at 0 K", "program": "dft", "known_error": "In our tests of r²SCAN on three strongly magnetic metals, the net moment's fall with pressure was within 12% of the measured one in two of them, but three times too small in YFe₂, and in 29 crystals whose d ln m/d ln V was 1 or more, another meta-GGA found no magnetic order in half, and typically differed by a factor of two in the rest."}, "notes": ["The remaining notes are on the crystal's structure and ground state.", "r²SCAN can give a metal moments that are too large, or that the real one lacks, and can choose the wrong order."], "values": {"log_moment_slope_with_log_volume": 3.14, "hydrostatic_bulk_modulus_GPa": 183}, "structure": {"cell": {"a": 2.868, "c": 5.591}, "sites": [["Co", "2g", 0, 0, 0.2491], ["Ga", "1c", 0.5, 0.5, 0], ["Al", "1d", 0.5, 0.5, 0.5]], "relaxed_in": "r²SCAN", "starting_structure": "a calculated one from the Materials Project"}, "ground_state": {"method": "r²SCAN", "program": "dft", "energy_above_hull_meV_per_atom": 0, "magnetic_order": "antiferromagnetic"}, "notes_on_the_results": {"notes": ["With 2% less and more volume (steps of 0.02 in ln V), and the shape and atoms relaxed, in the same magnetic order, the pressure changes by +3.83 and −3.47 GPa, which is a bulk modulus of 183 GPa. Each 1% of volume changes a by 0.37% and c by 0.27%.", "The integral of the spin density's size, which is 0.39 μB per atom, changes by −6.14% when squeezed and by +6.43% when stretched, so d ln m/d ln V is 3.14."]}, "run_times": {"this_property": ["r²SCAN relaxation in a fixed cell, 5 runs (4 atoms, 4,608 k-points, spin-polarised): from 10 s (1 step) to 23 s (3 steps) on 16 vCPUs (AMD EPYC), summing to 86 s."]}}